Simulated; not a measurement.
{"formula": "Sr2CaTe3", "space_group": "Immm", "property": "band gap under pressure", "method": {"name": "r²SCAN+rVV10, from cells of slightly less and more volume with the shape and atoms relaxed, at 0 K", "program": "dft", "known_error": "In our tests of r²SCAN on nine mostly stiff crystals without moments, the gap's dE/d ln V was on average 1.0 eV from the measured one and its dE/dP 7 meV per GPa, though a soft crystal's error per GPa can be many times that."}, "notes": ["The slopes leave out spin–orbit coupling, which can change them.", "The remaining notes are on the crystal's structure and ground state.", "The gap in r²SCAN+rVV10 is typically 20 to 30% too narrow, by our tests.", "With spin–orbit coupling a gap in r²SCAN+rVV10 is usually too narrow, so it needn't be nearer the real one than the gap without."], "structure": {"cell": {"a": 4.634, "b": 6.577, "c": 13.918}, "sites": [["Sr", "4i", 0, 0, 0.3321], ["Ca", "2a", 0, 0, 0], ["Te", "2d", 0.5, 0, 0.5], ["Te", "4j", 0.5, 0, 0.1596]], "relaxed_in": "r²SCAN+rVV10", "starting_structure": "a calculated one from the Alexandria database"}, "values": {"gap_slope_with_pressure_meV_per_GPa": -68.6, "gap_slope_with_log_volume_eV": 2.61, "least_direct_gap_slope_with_log_volume_eV": 1.6, "hydrostatic_bulk_modulus_GPa": 38.1}, "ground_state": {"method": "r²SCAN+rVV10", "program": "dft", "energy_above_hull_meV_per_atom": 10, "band_gap_eV": 2.01, "band_gap_with_spin_orbit_eV": 1.74, "magnetic_order": "none"}, "notes_on_the_results": {"notes": ["With 2% less and more volume (steps of 0.02 in ln V), and the shape and atoms relaxed, the pressure changes by +0.79 and −0.73 GPa, which is a bulk modulus of 38.1 GPa. Each 1% of volume changes a by 0.33%, b by 0.34% and c by 0.33%.", "The r²SCAN+rVV10 gap changes by −54 meV when squeezed and by +51 meV when stretched, so dE/d ln V is 2.61 eV and dE/dP is −68.6 meV per GPa.", "The least direct gap changes by −33 meV when squeezed and by +31 meV when stretched, so its dE/d ln V is 1.60 eV and its dE/dP is −42.1 meV per GPa."]}, "run_times": {"this_property": ["r²SCAN+rVV10 relaxation in a fixed cell, 6 runs (6 atoms, 200 k-points): from 4 s to 6 s (both of those: 1 step) on 16 vCPUs, summing to 31 s.", "r²SCAN+rVV10 single point with band energies, 3 runs (6 atoms, 48 k-points): from 7 s (bands at 47 k-points) to 7 s (bands at 41 k-points) on 4 vCPUs (AMD EPYC), summing to 21 s.", "Together these used 9.7 vCPU-minutes."]}}